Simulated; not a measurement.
{"formula": "Ca3Cd3PdO8", "space_group": "R-3m", "property": "electric field gradients and quadrupole couplings", "method": {"name": "r²SCAN", "program": "dft", "known_error": "In our tests on 74 crystals, 83 quadrupole couplings of various elements lay typically 10% from the measured ones, and within 25% four times in five, though small ones can be far off."}, "notes": ["The gradients are for atoms at rest. Vzz is the tensor's principal value of largest size. A coupling is the size of eQVzz/h, for the isotope's tabulated quadrupole moment Q (Stone, IAEA, INDC(NDS)-0833, 2021). A site's number counts its element's sites in the structure's order.", "The remaining notes are on the crystal's structure and ground state.", "The gap of an oxide of Zn, Cd, In or tetravalent Sn in r²SCAN is often half the real one."], "values": {"sites": {"Ca": {"Vzz_1e21_V_per_m2": 2.9, "asymmetry": 0.38, "isotope": "43Ca", "quadrupole_coupling_size_MHz": 2.86, "highest_NQR_line_MHz": 0.605}, "Cd": {"Vzz_1e21_V_per_m2": 6.98, "asymmetry": 0.6}, "Pd": {"Vzz_1e21_V_per_m2": null}, "O1": {"Vzz_1e21_V_per_m2": -0.34, "asymmetry": 0.0, "Vzz_axis": "along c", "isotope": "17O", "quadrupole_coupling_size_MHz": 0.208, "highest_NQR_line_MHz": 0.062}, "O2": {"Vzz_1e21_V_per_m2": 10.4, "asymmetry": 0.04, "Vzz_axis": "towards a neighbouring Pd", "isotope": "17O", "quadrupole_coupling_size_MHz": 6.42, "highest_NQR_line_MHz": 1.93}}}, "structure": {"cell": {"a": 6.664, "c": 16.016}, "sites": [["Ca", "9d", 0.5, 0, 0.5], ["Cd", "9e", 0.5, 0, 0], ["Pd", "3a", 0, 0, 0], ["O", "6c", 0, 0, 0.2487], ["O", "18h", 0.1457, 0.8543, 0.0722]], "relaxed_in": "r²SCAN", "starting_structure": "a calculated one from the Alexandria database"}, "ground_state": {"method": "r²SCAN", "program": "dft", "energy_above_hull_meV_per_atom": 0, "magnetic_order": "none"}, "notes_on_the_results": {"notes": ["In 10²¹ V/m², Vzz comes out as +0.37 (asymmetry 0.00) at Pd. That isn't given as a value, since it's what is left of large parts that cancel, on which our codes have disagreed.", "By Löwdin's projections, O1's p orbital along the axis of Vzz holds 1.74 electrons, and the two across it 1.73 each on average; O2's p orbital along the axis of Vzz holds 1.51 electrons, and the two across it 1.78 each on average. These counts move charge from anions to cations, so they compare only between sites with like neighbours, and to about 0.03 electron. In our tests such counts followed large changes of a gradient, but not always those of about 10%."]}, "run_times": {"this_property": ["r²SCAN single point with electric field gradients (15 atoms, 6×6×6 k-mesh): 12 s on 4 vCPUs (AMD EPYC).", "r²SCAN single point (15 atoms, 6×6×6 k-mesh): 15 s on 4 vCPUs (AMD EPYC).", "Together these used 1.8 vCPU-minutes."]}}